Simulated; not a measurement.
{"formula": "GeO2", "space_group": "P4_2/mnm", "property": "point defect", "of": {"defect": "O vacancy"}, "method": {"name": "r²SCAN supercell at one k-point, searched from several starting structures in PBEsol, corrected for its size, and set against HSE06's band edges", "program": "VASP 6.6.1, with our DFT code for the band edges and the permittivity, and pydefect 0.10.1 for the correction", "known_error": "Seven anion vacancies' levels were 0.6 eV from measured ones on average; formation energies were 0.5 eV off for Schottky and Frenkel pairs, nearly all in halides, and a like calculation of neutral oxygen vacancies was 0.8 eV off."}, "notes": ["Charges from +2 to 0 were calculated, in a supercell of 96 atoms whose images lie 10.5 Å apart. There, at one mean-value k-point, away from Γ, VASP relaxed seven defect structures with PBEsol, and then, with r²SCAN, the best at each charge that the defect held. A relaxation stops, often at its first step in the second functional, once it is predicted to gain under 4 meV more in the first or 8 meV in the second, and that gain is counted. One that runs out of steps may have up to 50 meV left. The size correction (after Kumagai and Oba) uses a static permittivity of 10.4 to 14.1 by axis.", "The remaining notes are on the crystal's structure and ground state.", "The gap in r²SCAN is typically 20 to 30% too narrow, by our tests."], "caution": "Some of these results are doubtful; see the notes after them.", "values": {"host_band_gap_eV": 3.73, "stable_charges": [2, 0], "further_charges_may_be_stable": true, "transition_levels": [{"charges": "+2/0", "above_valence_band_eV": 2.46, "below_conduction_band_eV": 1.27}], "formation_energy_with_fermi_level_at_valence_band_top_eV": {"+2": -2.55, "+1": -0.07, "0": 2.37}, "formation_energy_with_fermi_level_in_mid_gap_eV": 1.19, "growth_for_these_energies": {"favours_the_defect": "most", "chemical_potentials_from_elements_at_0_K_eV": {"O": -2.73}, "in_equilibrium_with": ["elemental Ge"]}, "opposite_growth": {"chemical_potentials_from_elements_at_0_K_eV": {"O": -1.1}, "in_equilibrium_with": ["O₂ gas at 1000 K and 1 bar"], "adds_to_formation_energy_eV": 1.63}, "capture_of_a_carrier": {"charge_before": 0, "captures": "hole", "zero_phonon_line_eV": 2.44, "relaxation_energy_eV": 1.18, "mean_phonon_energy_meV": 62, "huang_rhys_factor": 19.1, "classical_barrier_to_nonradiative_capture_eV": 0.33, "emission_peak_if_radiative_eV": 1.26, "emission_width_at_300_K_eV": 0.7}}, "structure": {"cell": {"a": 4.411, "c": 2.87}, "sites": [["Ge", "2a", 0, 0, 0], ["O", "4f", 0.306, 0.306, 0]], "relaxed_in": "r²SCAN", "starting_structure": "a calculated one from the Materials Project"}, "ground_state": {"method": "r²SCAN", "program": "our DFT code", "energy_above_hull_meV_per_atom": 0, "magnetic_order": "none"}, "notes_on_the_results": {"notes": ["Aligned by the mean electrostatic potential, HSE06's valence-band top lies 0.93 eV below r²SCAN's, and its conduction-band bottom 0.32 eV above r²SCAN's, whose gap is 2.48 eV with the supercell's settings. Unless it is said below, a deep level stays put while those edges move, so its depth changes by that edge's shift.", "The level (+2/0) takes more than one electron at once, but there the charge +1 lies 0.02 eV higher, so near that a negative U isn't shown.", "At a charge of +2, its 3 nearest Ge (at first 1.88 to 1.91 Å away) move about 0.25 Å outwards. At a charge of 0, its 3 nearest Ge (at first 1.88 to 1.91 Å away) move by up to 0.1 Å outwards and 0.1 Å inwards.", "At a charge of 0 the defect can capture a hole from the valence-band top, which frees 2.44 eV. The atoms then move, by 2.4 amu^½ Å in mass-weighted distance, and give 1.18 eV to phonons, so the emission peaks at 1.26 eV. Of that relaxation, 0.36 eV is the correction for the cell's size, mostly for the ions' polarisation beyond it. The motion and its forces are only those within the cell. By the forces that set off that motion, the phonons' mean energy is 62 meV, and so the Huang–Rhys factor is 19. That makes the band 0.64 eV wide at half its height in the cold, and 0.70 eV at 300 K. The two states' parabolas cross 0.33 eV up, which is the classical barrier to capture without light. Any error in HSE06's gap passes into these energies. This capture is at the level (+1/0), 2.44 eV above the valence-band top and 1.29 eV below the conduction-band bottom. That isn't among the levels above, since the state at a charge of +1 misses being stable by 0.02 eV where it comes nearest. In that state, with one unpaired electron and 46% of the atoms' spin on two Ge and one O, its 3 nearest Ge (at first 1.88 to 1.91 Å away) move about 0.1 Å outwards. Stiff modes rule the phonons' mean energy, so the Huang–Rhys factor is a lower bound. In our tests in GaN, this method's emission peaks were 0.15 to 0.9 eV too low.", "No run was made at a negative charge, since the search stops where PBEsol shows no level of the defect's own for more electrons, so such a state isn't ruled out.", "O₂ is taken as no richer than at 1000 K and 1 bar, and all else is at 0 K. With the Fermi level less than 1.27 eV above the valence-band top its energy is below zero, so it would form until it had pushed the Fermi level back.", "HSE06 often makes so wide a gap too narrow, by a few tenths of an eV or, in the widest, by over 2 eV, so levels may lie further from one edge or both than is given, and one just inside the true gap may be missed. The edges' error also passes into the formation energies of charged states, and of those with a shallow or localised carrier.", "The remaining notes are on the crystal's structure and ground state.", "The crystal's relaxation began in space group Pnnm with 6 atoms in the primitive cell, and ended within 0.03 Å of the higher symmetry of space group P4_2/mnm."]}, "run_times": {"this_property": ["Our DFT code, r²SCAN single point (6 atoms, 160 k-points): 4 s on 4 vCPUs (AMD EPYC).", "Our DFT code, HSE06 single point (6 atoms, 200 k-points): 8 s on 16 vCPUs (AMD EPYC).", "Our DFT code, r²SCAN single point with band energies (6 atoms, 490 k-points, bands at 4 k-points): 6 s on 4 vCPUs (AMD EPYC).", "Our DFT code, r²SCAN DFPT Γ-point phonons, permittivity and Born charges with their ground state (6 atoms, 250 k-points, further k-points of its own for the field's response): 23 s on 4 vCPUs (AMD EPYC).", "pydefect, finite-size charge corrections, 8 runs: 2 to 3 s each on 4 vCPUs (AMD EPYC), summing to 22 s.", "Its runs, timed or not, include those on the perfect crystal, and any on an element, but not those behind its hull of competing phases."]}}